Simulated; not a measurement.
{"formula": "BaCuAs2", "space_group": "Fmm2", "property": "electric field gradients and quadrupole couplings", "method": {"name": "r²SCAN", "program": "dft", "known_error": "In our tests on 74 crystals, 83 quadrupole couplings of various elements lay typically 10% from the measured ones, and within 25% four times in five, though small ones can be far off."}, "notes": ["The gradients are for atoms at rest. Vzz is the tensor's principal value of largest size. A coupling is the size of eQVzz/h, for the isotope's tabulated quadrupole moment Q (Stone, IAEA, INDC(NDS)-0833, 2021). A site's number counts its element's sites in the structure's order."], "caution": "Some of these results are doubtful; see the notes after them.", "values": {"sites": {"Ba": {"Vzz_1e21_V_per_m2": -4.74, "asymmetry": 0.2, "isotope": "137Ba", "quadrupole_coupling_size_MHz": 27.0, "highest_NQR_line_MHz": 13.6}, "Cu": {"Vzz_1e21_V_per_m2": 0.87, "asymmetry": 0.82, "Vzz_axis": "along b", "isotope": "63Cu", "quadrupole_coupling_size_MHz": 4.61, "highest_NQR_line_MHz": 2.55}, "As1": {"Vzz_1e21_V_per_m2": -0.64, "asymmetry": 0.07, "isotope": "75As", "quadrupole_coupling_size_MHz": 4.81, "highest_NQR_line_MHz": 2.41}, "As2": {"Vzz_1e21_V_per_m2": -28.7, "asymmetry": 0.35, "isotope": "75As", "quadrupole_coupling_size_MHz": 216, "highest_NQR_line_MHz": 110}}}, "structure": {"cell": {"a": 5.97, "b": 22.738, "c": 5.742}, "sites": [["Ba", "8c", 0, 0.1207, 0], ["Cu", "8b", 0.25, 0.25, 0.249], ["As", "8c", 0, 0.1928, 0.4988], ["As", "8d", 0.2041, 0, 0.2883]], "relaxed_in": "r²SCAN", "starting_structure": "a calculated one from the Alexandria database"}, "ground_state": {"method": "r²SCAN", "program": "dft", "energy_above_hull_meV_per_atom": 62, "magnetic_order": "none"}, "notes_on_the_results": {"notes": ["At Cu, a coarser mesh of k-points changes the gradient by 6%.", "By Löwdin's projections, Cu's d orbitals hold 9.69 electrons, and dxy + dx²−y² − (dxz + dyz)/2 − dz² is −0.01, with z along the axis of Vzz. These counts move charge from anions to cations, so they compare only between sites with like neighbours, and to about 0.03 electron. A positive imbalance makes Vzz more positive, but uneven p orbitals, which aren't counted, often outweigh it.", "At Ba, As1 and As2, a coarser mesh of k-points may change the gradient by up to a quarter, or by 0.04 × 10²¹ V/m² where it is small.", "Where the asymmetry is near 1, Vzz's sign and axis say little.", "The remaining notes are on the crystal's structure and ground state.", "Another structure of this formula, one from Alexandria in space group Cmcm, lies 41 meV per atom below the crystal."]}, "run_times": {"this_property": ["r²SCAN single point with electric field gradients, 2 runs (8 atoms): 21 s (1,125 k-points) and 73 s (2,048 k-points) on 16 vCPUs.", "r²SCAN single point (8 atoms, 576 k-points): 1.7 min on 4 vCPUs (Intel Xeon).", "Together these used 32 vCPU-minutes."]}}